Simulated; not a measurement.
{"formula": "SrMnF6", "space_group": "Fm-3m", "property": "relaxed structure and formation energy", "method": {"name": "r²SCAN+U (U = 1.7 eV on Mn)", "program": "dft", "known_error": "On oxides and halides with a U in our tests, it missed measured formation enthalpies by 0.03 eV per atom and volumes by 1% on average. Its competing phases and elements may have used any of our builds. Put on one zero, their energies agreed within 0.13 meV per atom in nine of ten, but about one magnetic run in fifty ended in another state."}, "notes": ["A learned potential took the relaxation's first steps, and DFT finished it. No distortion of lower symmetry was looked for, except any that an order of spins or orbitals brings, so the crystal may be unstable against one.", "The hull is built from a list of measured and predicted phases of these elements, in the same method. Most of those were relaxed by a learned potential and then loosely by DFT, which in a few left the potential's cell as it was.", "The energies of the metals with a U, and of O₂, F₂ and Cl₂, each have a shift that is fitted to measured formation enthalpies.", "In our tests on fluorides of Cr and Co, the method favoured the metal's higher valence by about 0.2 eV per metal atom, which bears on the energy above the hull.", "The formation energy is relative to fcc Sr (ferromagnetic in r²SCAN, unlike the real metal; the moments lower that metal by about 8 meV per Sr atom), Mn's fitted energy and F₂'s fitted energy.", "Its gap is called direct or indirect in the zone of the magnetic cell, which is twice as large as the crystal's primitive cell and folds its bands.", "In our tests on five chlorides and bromides, the gap in r²SCAN with a U was up to 1.5 eV too narrow. We have tested no fluoride, whose gap may be several eV too narrow.", "r²SCAN+U can choose the wrong magnetic order, or give one to a crystal that really has none."], "caution": "Some of these results are doubtful; see the notes after them.", "structure": {"cell": {"a": 8.424}, "sites": [["Sr", "4a", 0, 0, 0], ["Mn", "4b", 0.5, 0.5, 0.5], ["F", "24e", 0.2854, 0, 0]], "relaxed_in": "r²SCAN+U (U = 1.7 eV on Mn)", "before_relaxation": {"source": "a calculated one from the Alexandria database", "space_group": "Fm-3m", "cell": {"a": 8.524}, "sites": [["Sr", "4a", 0, 0, 0], ["Mn", "4b", 0.5, 0.5, 0.5], ["F", "24e", 0.2838, 0, 0]]}}, "values": {"formation_energy_eV_per_atom": -3.208, "energy_above_hull_meV_per_atom": 48, "band_gap_eV": 4.15, "gap_is_direct": true, "least_direct_gap_eV": 4.15, "density_g_per_cm3": 2.85, "volume_Å3_per_atom": 18.68, "magnetic_order": "antiferromagnetic", "kind_of_order_is_decided_in_this_method": false, "net_moment_μB_per_formula_unit": 0.0, "dimensions_of_bonding": 3, "is_polar": false, "nearest_neighbours_Å": {"Mn–F": 1.81, "Sr–F": 2.4}, "neighbours": {"Sr": "6 F at 2.40 Å [SrF₆ octahedron]", "Mn": "6 F at 1.81 Å [MnF₆ octahedron]", "F": "1 Mn at 1.81 Å and 1 Sr at 2.40 Å"}, "lowest_mixture_of_other_formulas": [{"formula": "MnF4", "space_group": "I4_1/a", "share_of_atoms": 0.625, "formation_energy_eV_per_atom": -2.434, "structure_is_from": "the Materials Project"}, {"formula": "SrF2", "space_group": "Fm-3m", "share_of_atoms": 0.375, "formation_energy_eV_per_atom": -4.254, "structure_is_from": "the Materials Project"}], "energy_above_that_mixture_meV_per_atom": -91}, "measured": ["Measured on SrMnF6 (BaGeF6 type, R-3m): density 4.43 g/cm³ (powder, X-ray density)."], "notes_on_the_results": {"notes": ["The lowest orders that were compared lie within 1 meV per magnetic atom of each other, so in this method the crystal would order only below about 10 K, if at all, unless other pairs of spins couple more strongly.", "Through its 6 F, Sr shares corners with 6 Mn. Through its 6 F, Mn shares corners with 6 Sr.", "The crystal lies 48 meV per atom above another structure of this formula, one built by analogy with a form of SrCrF₆, in space group R-3m. That structure has a formation energy of −3.256 eV per atom and 12.4 Å³ per atom, and is listed with 8 atoms in its primitive cell. On its own mesh of k-points, that structure's gap is 3.6 eV in r²SCAN+U (a full calculation may find another magnetic order, and a gap that differs by about 1 eV).", "The magnetic order is undecided, since the lowest states are too close to rank with confidence.", "The gap depends on the order: in r²SCAN+U and on the same k-points, another state, with a net moment of 3.0 μB per formula unit, has a gap that is 0.18 eV narrower.", "Occupations of the d shells' natural orbitals, out of 1 for each spin, with U = 1.7 eV on Mn: Mn, majority 0.99 × 3, 0.39 × 2 and minority 0.29 × 2, 0.13 × 3."]}, "run_times": {"relaxation_and_ground_state": ["The learned potential PET-OMat, first guess at the structure, which DFT may not use (8 atoms): 14 s on 4 vCPUs (AMD EPYC).", "r²SCAN+U single point, 6 runs (spin-polarised): from 6 s (8 atoms, 4×4×4 k-mesh, light settings) to 19 s (16 atoms, 32 k-points, light settings) on 4 vCPUs (Intel Xeon), summing to 76 s.", "r²SCAN+U single point (16 atoms, 256 k-points, spin-polarised): 16 s on 16 vCPUs (Intel Xeon).", "r²SCAN+U relaxation (8 atoms, 4×4×4 k-mesh, spin-polarised, 5 steps): 18 s on 4 vCPUs (Intel Xeon).", "r²SCAN+U single point (8 atoms, 4×4×4 k-mesh, light settings): 9 s on 4 vCPUs (Intel Xeon).", "r²SCAN+U single point with band energies, 2 runs (16 atoms, 256 k-points, spin-polarised): 22 s (bands at 39 k-points) and 33 s (bands at 58 k-points) on 16 vCPUs (Intel Xeon).", "Together these used 27 vCPU-minutes."]}}